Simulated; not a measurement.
{"step": "CH3NCH2* → CH3NCH* + H*", "face": "Al₃Ti(110)", "about": "Part of a network of reactions for the thermal atomic layer deposition of Al3Ti on itself. The slab was cut from the crystal at rev-vdW-DF2's lattice (a = 3.833, c = 8.610 Å), and is 8.1 Å thick, with its lowest 57% of atoms held and Al outermost. In rev-vdW-DF2 it had the lowest surface energy of 23 endings of 9 low-index faces that aren't polar, each in its smallest cell, at chemical potentials midway between those of the film's equilibria with its two neighbouring solids. In rev-vdW-DF2's tests of this slab with Cl, CO and an adatom, a finer k-mesh than the energies' moved an energy of adsorption by up to 0.03 eV (1.9%), a wider cell (where the site was the same) by 0.007 eV (0.5%), and more held layers by 0.07 eV (4.5%), where the percentages are of those energies' mean size.", "method": "Plane-wave PAW DFT in our DFT code. rev-vdW-DF2 made the structures and vibrations, from starts that learned potentials proposed, and r²SCAN+rVV10, optB88-vdW and RPBE are single points on those structures. optB88-vdW is close kin to rev-vdW-DF2, so their agreement shows little, and RPBE has no dispersion, so it binds large fragments too weakly. A star marks what is adsorbed. Each fragment is alone in its cell on a clean face, where a film that grows is crowded and rough. Energies are electronic, with no zero-point energy unless they say so. The slab is Al66Ti18, with its lowest 48 atoms held, in a cell of 1.40 nm² by 25 Å, with a dipole correction. Its k-mesh is 2×2 shifted for structures and 3×3 shifted for energies, which are extrapolated from a Gaussian smearing of 0.2 eV. Each energy had a search for lower electronic states. rev-vdW-DF2's also tested for a magnet, and the other methods have spin only where it found one. Wavenumbers are with the slab held still, so by the reduced mass the stretch of a bond to one of its atoms is too low, by up to about half where that atom is much the lighter. Reactants and products are each at their lowest found, and apart, from runs that aren't among those timed here. Free molecules and solids were relaxed in rev-vdW-DF2 too, in cells and meshes of their own, and each method has one cutoff for them and the slab. Atoms count as bonded within 1.22 times the sum of their covalent radii plus 0.1 Å, and hollows of different stacking aren't told apart.", "search": "The learned potential PET-MAD began 18 scans and 40 guesses with the bonds half made, and refined the lowest, which it also tried at 24 other places. Another learned potential climbed from 32 copies of the lowest tops. DFT tried 4 of the lowest paths, and a lower one may exist. Moves between sites and conformers are taken to be faster than the step. One calculator jumped between all these structures, which is the likely cause of any warning on its trajectory's energy.", "known_errors": ["Against 15 barriers of small molecules on Ru, Rh, Ir and NiAl, derived from measurements (three are those of functionals that match molecular beams, one of them RPBE), the mean absolute error was 0.41 eV (46% of the mean size) in rev-vdW-DF2, 0.50 (55%) in r²SCAN+rVV10, 0.35 (39%) in optB88-vdW and 0.16 (18%) in RPBE. On average rev-vdW-DF2 put the 7 from the gas 0.56 eV (77%) too low, the 5 splittings on the surface 0.29 eV (31%) too low and the 3 recombinations 0.28 eV (22%) too high. In rev-vdW-DF2, 29 differences between them of over 0.2 eV (0.87 on average) were 58% off, and 86% had the right sign. So rev-vdW-DF2 missed our pass mark (0.2 eV and 25%, with differences under 50% off and 85% right in sign). RPBE met it. Trends between faces are barely tested. No measured case had a halogen, a precursor or a large ligand, or was on Mo or a silicide.", "A random 162 steps were searched again on PET-MAD alone, about three times as hard and from another seed. In rev-vdW-DF2 its top was over 0.1 eV lower (about 14% of a typical barrier) in 24, and that much higher in 11. Only 10 of the lower ones were converged saddles that lead to the products, and those were at most 0.5 eV lower.", "As a test of the program alone, VASP made r²SCAN+rVV10 single points on the same structures for 1099 steps of smaller fragments without spin. Its barriers differed from our DFT code's by a mean 0.004 eV (0.6% of their mean size), and by at most 0.03."], "outcome": "The top is a saddle that was converged on DFT's forces, with a negative curvature along its mode. DFT relaxations from its two sides gave the structures before and after it. Those could stop at 0.05 eV/Å, so either may be a shelf and no true minimum.", "top_above_the_reactants_eV": {"rev-vdW-DF2": 0.51, "r²SCAN+rVV10": 0.53, "optB88-vdW": 0.57, "RPBE": 0.61, "range": "0.10 eV, 18% of their mean size (0.06 eV without RPBE)"}, "top_above_the_free_molecule_eV": {"rev-vdW-DF2": -0.86, "r²SCAN+rVV10": -0.89, "optB88-vdW": -0.86, "RPBE": 0.22, "range": "1.11 eV, 157% of their mean size (0.03 eV without RPBE)", "signs": "differ, but only by RPBE's"}, "reaction_energy_eV": {"rev-vdW-DF2": 0.15, "r²SCAN+rVV10": 0.17, "optB88-vdW": 0.19, "RPBE": 0.29, "range": "0.14 eV, 70% of their mean size (0.04 eV without RPBE)", "signs": "agree"}, "rates": {"about": "By transition-state theory, at kT/h over the highest in free energy of the top and the two sides, with no tunnelling, diffusion or count of equivalent paths. Where two fragments meet, a constant is per site, and is to be multiplied by both coverages. The adsorbate's atoms vibrate harmonically on a rigid slab, with imaginary modes and those under 50 cm⁻¹ raised to that, which understates the entropy of what is loosely bound.", "°C": [200, 300, 400], "forward": {"rev-vdW-DF2_zero_point_change_to_the_top_eV": -0.16, "rev-vdW-DF2_prefactor_over_the_top_at_300_°C_per_s": "8.9e+12", "log10_rate_constant_per_s": {"rev-vdW-DF2": [9.1, 9.9, 10.4], "r²SCAN+rVV10": [8.8, 9.6, 10.2], "optB88-vdW": [8.5, 9.3, 9.9], "RPBE": [8.0, 9.0, 9.6], "range": [1.1, 0.9, 0.8], "range_without_RPBE": [0.6, 0.6, 0.5]}}, "backward": {"rev-vdW-DF2_zero_point_change_to_the_top_eV": -0.03, "rev-vdW-DF2_prefactor_over_the_top_at_300_°C_per_s": "8.1e+12", "log10_rate_constant_per_s": {"rev-vdW-DF2": [9.4, 10.0, 10.5], "r²SCAN+rVV10": [9.3, 10.0, 10.5], "optB88-vdW": [9.1, 9.8, 10.3], "RPBE": [9.8, 10.4, 10.8], "range": [0.7, 0.6, 0.5], "range_without_RPBE": [0.3, 0.2, 0.2]}}, "from_the_gas": {"about": "Of an ideal gas that is trapped at every collision, and then either leaves or takes this step, on 15 sites a nm².", "collisions_per_site_and_s_at_10_Pa": [12000.0, 11000.0, 10000.0], "log10_chance_per_collision": {"rev-vdW-DF2": [0.0, 0.0, 0.0], "r²SCAN+rVV10": [0.0, 0.0, 0.0], "optB88-vdW": [0.0, 0.0, 0.0], "RPBE": [-6.5, -6.2, -5.9], "range": [6.5, 6.2, 5.9], "range_without_RPBE": [0.0, 0.0, 0.0]}}}, "in_rev-vdW-DF2": {"apart": {"CH3NCH2*": "C to 1 Al; N to 1 Al and 1 Ti", "CH3NCH*": "C to 1 Al and 1 Ti; N to 1 Al and 1 Ti", "H*": "H to 2 Al and 1 Ti"}, "along_the_path": {"before": {"eV_against_the_top_on_the_structures_mesh": -0.54, "parting_C1–H2_Å": 1.11, "bonded": "C to 1 Al; N to 1 Al and 1 Ti"}, "top": {"eV_against_the_top_on_the_structures_mesh": 0.0, "parting_C1–H2_Å": 1.57, "bonded": "C to 1 Al and 1 Ti; H to 1 Al and 1 Ti; N to 1 Al and 1 Ti"}, "after": {"eV_against_the_top_on_the_structures_mesh": -0.2, "parting_C1–H2_Å": 2.3, "bonded": "C to 1 Al and 1 Ti; H to 2 Al and 1 Ti; N to 1 Al and 1 Ti"}}, "at_the_top": {"bonds_to_the_slab_Å": {"C1–Al(s)": [1.98], "C1–Ti(s)": [2.4], "H2–Ti(s)": [1.85], "H2–Al(s)": [1.98], "N4–Al(s)": [1.9], "N4–Ti(s)": [2.45]}, "own_bonds_Å": {"C1–H3": 1.1, "C1–N4": 1.39, "N4–C5": 1.47, "C5–H6": 1.1, "C5–H7": 1.1, "C5–H8": 1.1}, "bader_charge_e": -1.89, "bader_charges_e": {"C1": -0.36, "H2": -0.48, "H3": 0.03, "N4": -1.41, "C5": 0.3, "H6": 0.01, "H7": 0.01, "H8": 0.0}, "work_function_eV": {"clean": 4.3, "with_it": 3.93}, "d_band_centre_of_the_bonded_atoms_when_clean_eV": 1.23, "largest_move_of_a_slab_atom_Å": 0.33, "wavenumbers_cm-1": "755i 137 181 224 241 283 381 417 539 632 939 973 1076 1084 1223 1233 1386 1420 1431 1453 2904 2938 2965 2997", "structure_Å": "C1 0.00 0.00 1.16; H2 0.50 1.31 0.46; H3 0.47 0.45 2.06; N4 -1.39 -0.03 1.17; C5 -2.08 0.65 2.27; H6 -2.05 0.01 3.17; H7 -3.13 0.83 2.01; H8 -1.59 1.61 2.51; Ti(s) -0.65 0.95 -0.95; Al(s) 0.88 -1.42 0.10; Al(s) 0.68 3.22 0.00; Al(s) -2.17 -1.35 0.05"}}, "notes": ["No barrier was sought between the gas and its adsorbed state."], "run_times": ["a search for a fragment's poses with the learned potential PET-MAD (92 atoms): 487 s on 16 vCPUs (Intel Xeon).", "a search for a step's saddles with the learned potential PET-MAD (92 atoms): 1,024 s on 16 vCPUs (AMD EPYC).", "rev-vdW-DF2 search for a saddle and its ends in our DFT code, with the learned potential PET-MAD choosing the steps, 2 runs (92 atoms): 227 to 3,032 s each on 16 vCPUs (AMD EPYC, Intel Xeon).", "rev-vdW-DF2 relaxation of a slab in our DFT code (84 atoms): 22 s on 16 vCPUs (AMD EPYC).", "rev-vdW-DF2 single point on a slab in our DFT code, with a search for lower electronic states, 3 runs (84 to 92 atoms): 16 to 228 s each on 16 vCPUs (AMD EPYC).", "r²SCAN+rVV10 single point on a slab in our DFT code, with a search for lower electronic states, 2 runs (84 to 92 atoms): 87 to 124 s each on 16 vCPUs (AMD EPYC).", "optB88-vdW single point on a slab in our DFT code, with a search for lower electronic states, 2 runs (84 to 92 atoms): 23 to 38 s each on 16 vCPUs (AMD EPYC).", "RPBE single point on a slab in our DFT code, with a search for lower electronic states, 2 runs (84 to 92 atoms): 21 to 27 s each on 16 vCPUs (AMD EPYC).", "searches for saddles and their ends with a learned potential, and not DFT (92 atoms): 28 s on one shared H100.", "rev-vdW-DF2 force constants of an adsorbate by finite differences in our DFT code, 2 runs (92 atoms): 337 to 427 s each on 16 vCPUs (AMD EPYC, Intel Xeon)."]}